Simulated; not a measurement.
{"formula": "C5H13N3O5", "space_group": "P2_1", "property": "electric field gradients and quadrupole couplings", "method": {"name": "r²SCAN+rVV10", "program": "dft", "known_error": "In our tests on 74 crystals, 83 quadrupole couplings of various elements lay typically 10% from the measured ones, and within 25% four times in five, though small ones can be far off."}, "notes": ["The gradients are for atoms at rest. Vzz is the tensor's principal value of largest size. A coupling is the size of eQVzz/h, for the isotope's tabulated quadrupole moment Q (Stone, IAEA, INDC(NDS)-0833, 2021). A site's number counts its element's sites in the structure's order.", "Our tests had no ²H, and no ¹⁴N in a molecule. Where water or a CH₃, NH₃ or NH₄ group turns, a measured coupling is an average, and can be far smaller.", "The remaining notes are on the crystal's structure and ground state.", "In a crystal of molecules, the gap in r²SCAN+rVV10 was typically 35 to 45% narrower than by G₀W₀ in our tests."], "caution": "Some of these results are doubtful; see the notes after them.", "values": {"sites": {"C1": {"Vzz_1e21_V_per_m2": -0.72, "asymmetry": 0.49}, "C2": {"Vzz_1e21_V_per_m2": 3.77, "asymmetry": 0.2}, "C3": {"Vzz_1e21_V_per_m2": 3.69, "asymmetry": 0.35}, "C4": {"Vzz_1e21_V_per_m2": 3.33, "asymmetry": 0.13}, "C5": {"Vzz_1e21_V_per_m2": 0.96, "asymmetry": 0.71}, "H1": {"Vzz_1e21_V_per_m2": 2.63, "asymmetry": 0.07, "isotope": "2H", "quadrupole_coupling_size_MHz": 0.182, "highest_NQR_line_MHz": 0.14}, "H2": {"Vzz_1e21_V_per_m2": 2.62, "asymmetry": 0.02, "isotope": "2H", "quadrupole_coupling_size_MHz": 0.181, "highest_NQR_line_MHz": 0.137}, "H3": {"Vzz_1e21_V_per_m2": 2.71, "asymmetry": 0.04, "isotope": "2H", "quadrupole_coupling_size_MHz": 0.187, "highest_NQR_line_MHz": 0.142}, "H4": {"Vzz_1e21_V_per_m2": 2.67, "asymmetry": 0.03, "isotope": "2H", "quadrupole_coupling_size_MHz": 0.185, "highest_NQR_line_MHz": 0.14}, "H5": {"Vzz_1e21_V_per_m2": 2.52, "asymmetry": 0.02, "isotope": "2H", "quadrupole_coupling_size_MHz": 0.174, "highest_NQR_line_MHz": 0.131}, "H6": {"Vzz_1e21_V_per_m2": 2.63, "asymmetry": 0.07, "isotope": "2H", "quadrupole_coupling_size_MHz": 0.182, "highest_NQR_line_MHz": 0.14}, "H7": {"Vzz_1e21_V_per_m2": 2.54, "asymmetry": 0.02, "isotope": "2H", "quadrupole_coupling_size_MHz": 0.176, "highest_NQR_line_MHz": 0.133}, "H8": {"Vzz_1e21_V_per_m2": 2.64, "asymmetry": 0.09, "isotope": "2H", "quadrupole_coupling_size_MHz": 0.182, "highest_NQR_line_MHz": 0.141}, "H9": {"Vzz_1e21_V_per_m2": 2.78, "asymmetry": 0.05, "isotope": "2H", "quadrupole_coupling_size_MHz": 0.192, "highest_NQR_line_MHz": 0.146}, "H10": {"Vzz_1e21_V_per_m2": 2.34, "asymmetry": 0.03, "isotope": "2H", "quadrupole_coupling_size_MHz": 0.162, "highest_NQR_line_MHz": 0.123}, "H11": {"Vzz_1e21_V_per_m2": 2.72, "asymmetry": 0.04, "isotope": "2H", "quadrupole_coupling_size_MHz": 0.188, "highest_NQR_line_MHz": 0.143}, "H12": {"Vzz_1e21_V_per_m2": 2.56, "asymmetry": 0.02, "isotope": "2H", "quadrupole_coupling_size_MHz": 0.177, "highest_NQR_line_MHz": 0.134}, "H13": {"Vzz_1e21_V_per_m2": 2.69, "asymmetry": 0.05, "isotope": "2H", "quadrupole_coupling_size_MHz": 0.186, "highest_NQR_line_MHz": 0.142}, "O1": {"Vzz_1e21_V_per_m2": 21.4, "asymmetry": 0.82, "isotope": "17O", "quadrupole_coupling_size_MHz": 13.3, "highest_NQR_line_MHz": 3.61}, "O2": {"Vzz_1e21_V_per_m2": -13.4, "asymmetry": 0.5, "isotope": "17O", "quadrupole_coupling_size_MHz": 8.28, "highest_NQR_line_MHz": 2.38}, "O3": {"Vzz_1e21_V_per_m2": -12.7, "asymmetry": 0.41, "isotope": "17O", "quadrupole_coupling_size_MHz": 7.89, "highest_NQR_line_MHz": 2.29}, "O4": {"Vzz_1e21_V_per_m2": 21.8, "asymmetry": 0.79, "isotope": "17O", "quadrupole_coupling_size_MHz": 13.5, "highest_NQR_line_MHz": 3.69}, "O5": {"Vzz_1e21_V_per_m2": 21.1, "asymmetry": 0.87, "isotope": "17O", "quadrupole_coupling_size_MHz": 13.1, "highest_NQR_line_MHz": 3.53}, "N1": {"Vzz_1e21_V_per_m2": 2.05, "asymmetry": 0.12, "Vzz_axis": "towards a neighbouring C", "isotope": "14N", "quadrupole_coupling_size_MHz": 1.01, "highest_NQR_line_MHz": 0.79}, "N2": {"Vzz_1e21_V_per_m2": 2.49, "asymmetry": 0.22, "Vzz_axis": "towards a neighbouring C", "isotope": "14N", "quadrupole_coupling_size_MHz": 1.23, "highest_NQR_line_MHz": 0.988}, "N3": {"Vzz_1e21_V_per_m2": 0.23, "asymmetry": 0.47, "Vzz_axis": "at 71° to its shortest bond (to O)", "isotope": "14N", "quadrupole_coupling_size_MHz": 0.115, "highest_NQR_line_MHz": 0.1}}}, "structure": {"cell": {"a": 5.126, "b": 7.68, "c": 10.928, "beta": 99.82}, "sites": [["C", "2a", 0.0209, 0, 0.2566], ["C", "2a", 0.0637, 0.2208, 0.4937], ["C", "2a", 0.1396, 0.836, 0.2118], ["C", "2a", 0.145, 0.2835, 0.372], ["C", "2a", 0.2399, 0.1284, 0.304], ["H", "2a", -0.022, 0.3482, 0.3143], ["H", "2a", -0.0055, 0.0872, 0.8493], ["H", "2a", 0.0894, 0.4666, 0.6694], ["H", "2a", 0.1199, 0.5586, 0.8189], ["H", "2a", 0.1419, 0.1719, 0.7347], ["H", "2a", 0.2197, 0.859, 0.1272], ["H", "2a", 0.2222, 0.2417, 0.8819], ["H", "2a", 0.296, 0.7854, 0.2834], ["H", "2a", 0.33, 0.1753, 0.2266], ["H", "2a", 0.3105, 0.5224, 0.4425], ["H", "2a", 0.3973, 0.0633, 0.3679], ["H", "2a", 0.4232, 0.4493, 0.3166], ["H", "2a", 0.4702, 0.8517, 0.5489], ["O", "2a", 0.1314, 0.4105, 0.0658], ["O", "2a", 0.1814, 0.7049, 0.5058], ["O", "2a", 0.2463, 0.1835, 0.5811], ["O", "2a", 0.4797, 0.9746, 0.8303], ["O", "2a", 0.4856, 0.3234, 0.0002], ["N", "2a", 0.0668, 0.1996, 0.8149], ["N", "2a", 0.3661, 0.4107, 0.399], ["N", "2a", 0.379, 0.4034, 0.0779]], "relaxed_in": "r²SCAN+rVV10", "starting_structure": "a measured one from the Crystallography Open Database"}, "ground_state": {"method": "r²SCAN+rVV10", "program": "dft", "energy_above_hull_meV_per_atom": 259, "magnetic_order": "none"}, "notes_on_the_results": {"notes": ["By Löwdin's projections, N1's p orbital along the axis of Vzz holds 1.27 electrons, and the two across it 1.41 each on average; N2's p orbital along the axis of Vzz holds 1.26 electrons, and the two across it 1.42 each on average; N3's p orbital along the axis of Vzz holds 0.99 electrons, and the two across it 1.07 each on average. These counts move charge from anions to cations, so they compare only between sites with like neighbours, and to about 0.03 electron. In our tests an imbalance of under 0.2 electron followed the gradient poorly.", "Where the asymmetry is near 1, Vzz's sign and axis say little."]}, "run_times": {"this_property": ["r²SCAN+rVV10 single point with electric field gradients (52 atoms, 96 k-points): 19 s on 16 vCPUs (AMD EPYC).", "r²SCAN+rVV10 single point (52 atoms, 96 k-points): 33 s on 16 vCPUs (AMD EPYC).", "Together these used 14 vCPU-minutes."]}}